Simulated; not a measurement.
{"material": "amorphous Mg₀.₅Si₀.₅O₁.₂₉N₀.₁₄ on monolayer WS₂", "family": "amorphous insulators on monolayer channels", "design": {"channel": "WS2", "host": "Si", "guest": "Mg", "share": 0.5, "nitrogen": 0.1}, "what": "one periodic stack of amorphous Mg₀.₅Si₀.₅O₁.₂₉N₀.₁₄ and monolayer WS₂, with two interfaces", "formula": "Mg28W12H8N8O76S24Si28", "method": "A stack is periodic, with one perfect trigonal prismatic sheet of 12 formula units between the two faces of a film of the insulator. The film was melted and quenched alone by the learned potential PET-MAD, with every mass set to 25 u, and four hydrogens on each face, which extra anions balance (two H₂O in an oxide). Restraints kept it within 21 Å, the anions apart, and each hydrogen on an anion near its face. That potential, with D3's dispersion, laid the sheet on the film and set the stack's height. Then r²SCAN+rVV10 relaxed its atoms for up to about eight steps at Γ, and r²SCAN at one other k-point lined up the sheet and the film's middle by the potentials at their atoms. The insulator's edges are medians over 6 cells of the glass alone, which PET-MAD quenched and r²SCAN relaxed. They are from PBE0 with 1/ε∞ of exact exchange, in one snapshot of PET-MAD's zero-point and 300 K vibrations. The sheet is cut from the 2H crystal, as r²SCAN+rVV10 relaxes that. Its edges are the free sheet's in HSE06, each moved as spin–orbit coupling moves r²SCAN's. The code is our DFT code, but for the crystal, the spin–orbit shifts and the glass's ε∞, which are VASP's.", "check_against_measurements": {"summary": "This method failed its check, against 20 barriers for holes by photoemission on MoS₂ and WS₂ of one or more layers. A change of insulator was 1.31 eV off (root mean square), where 0.5 was allowed and predicting no change gives 1.28. The values were 1.0 eV off, and the worst, one each of TiO₂ and ZnO, 2.5 eV. Three changes of channel on silica were 0.95 eV off, against 0.57. Six conduction edges by internal photoemission were from 0.4 eV too low to 1.4 eV too high. These figures are from before hydrogen was tethered to the anions in the melt. The channel's gap, which the barrier for electrons subtracts, is unchecked, as are the density, the permittivity and the bonds.", "properties": {}}, "caveats": ["The barriers rest on the dipoles of the film's faces, which the potential and the assumed amount of hydrogen set, and the standard errors leave that out. The potential feels no long-range field, and nothing keeps a film unpolarised. So a stack's barriers are for the film's middle, between faces whose own can differ by 2 eV. An insulator that is grown on a sheet may meet it quite differently, and its screening of the sheet's gap isn't included.", "A stack has a gap if r²SCAN gives it over 0.3 eV at its one k-point. The others are averaged in, and the mean is unsound if they are the majority.", "By our own rule, a cell is partly crystallised if its cations' strongest Bragg peak is over half a perfect crystal's. Glassy ones have 0.15 to 0.4 of it, and some lie between.", "The hybrid's gaps of these glasses can miss those of real films by about 2 eV either way. Silica's is 9.9 eV against a measured 8.9 (Afanas'ev and Stesmans, 2000).", "The quick quench leaves defects in some films, such as molecules of water, or silicon with under four anions."], "against_photoemission": "This very pair wasn't compared. In the check's SiO₂ on monolayer WS₂, the barrier for holes is 0.97 eV above one group's measured value. In the check's SiO₂ on multilayer WS₂, the insulator's conduction edge over the channel's valence edge is 0.59 eV above one group's measured value, and the barrier for holes is 0.85 eV above one group's measured value. Nitrogen moves the valence edge, and this design may miss by another amount.", "this_stack": {"electron_barrier_ev": 2.075, "hole_barrier_ev": 2.534, "r2scan_gap_at_one_k_point_ev": 1.824}, "mean_of_all_stacks": {"electron_barrier_ev": 1.965, "hole_barrier_ev": 2.645, "percent_with_a_gap": 87.5}, "partly_crystallised": false, "strongest_bragg_peak_of_the_cations": 0.185, "closest_pair_across_without_hydrogen": {"atoms": "S–O", "angstrom": 3.03}, "hydrogens_on_no_anion": 0, "oxygens_with_two_or_more_hydrogens": 0, "silicons_with_under_four_anions": 0, "quench_ps": 15.3, "structure_from_learned_potential": {"lattice_angstrom": [[10.97, 0.0, 0.0], [-5.485, 9.5, 0.0], [0.0, 0.0, 27.505]], "sites_fractional": [["W", 0.1437, 0.6426, 0.0475], ["S", 0.8114, 0.3097, 0.9904], ["S", 0.8103, 0.3103, 0.1041], ["W", 0.3106, 0.9769, 0.0469], ["S", 0.9781, 0.6431, 0.9905], ["S", 0.9775, 0.643, 0.1041], ["W", 0.1435, 0.1423, 0.0469], ["S", 0.8109, 0.8102, 0.9907], ["S", 0.8108, 0.8089, 0.1043], ["W", 0.3104, 0.4761, 0.0466], ["S", 0.9745, 0.1406, 0.9919], ["S", 0.9781, 0.1435, 0.1044], ["W", 0.4778, 0.8099, 0.0476], ["S", 0.1432, 0.4763, 0.9905], ["S", 0.1452, 0.4767, 0.104], ["W", 0.4775, 0.3099, 0.0462], ["S", 0.1437, 0.9761, 0.9901], ["S", 0.1446, 0.9771, 0.1037], ["W", 0.6442, 0.6428, 0.0472], ["S", 0.3098, 0.3096, 0.9895], ["S", 0.3105, 0.3095, 0.1024], ["W", 0.8095, 0.9754, 0.0482], ["S", 0.4774, 0.6434, 0.9904], ["S", 0.4767, 0.6418, 0.1039], ["W", 0.6442, 0.1432, 0.0473], ["S", 0.3107, 0.8093, 0.9912], ["S", 0.3105, 0.8103, 0.104], ["W", 0.8106, 0.4763, 0.0471], ["S", 0.4779, 0.143, 0.9898], ["S", 0.4769, 0.1444, 0.1035], ["W", 0.9777, 0.8097, 0.0472], ["S", 0.6447, 0.4771, 0.99], ["S", 0.6427, 0.4753, 0.1036], ["W", 0.9769, 0.3096, 0.0477], ["S", 0.6441, 0.976, 0.9909], ["S", 0.6433, 0.977, 0.1047], ["O", 0.447, 0.0183, 0.6277], ["N", 0.4335, 0.4988, 0.2884], ["O", 0.183, 0.2885, 0.2825], ["O", 0.7882, 0.9077, 0.7279], ["O", 0.7325, 0.1253, 0.4301], ["O", 0.9318, 0.8369, 0.6678], ["O", 0.0242, 0.6205, 0.3332], ["O", 0.9143, 0.0196, 0.6024], ["Si", 0.2259, 0.0721, 0.7517], ["O", 0.6974, 0.2819, 0.5664], ["O", 0.5186, 0.3742, 0.4169], ["Mg", 0.4456, 0.0005, 0.7754], ["O", 0.3439, 0.3644, 0.4698], ["O", 0.5521, 0.0266, 0.5019], ["Mg", 0.5066, 0.6969, 0.6114], ["O", 0.6357, 0.3583, 0.692], ["Si", 0.5195, 0.4411, 0.472], ["O", 0.4052, 0.24, 0.6051], ["Mg", 0.8044, 0.2213, 0.5993], ["Si", 0.9857, 0.1158, 0.487], ["O", 0.9241, 0.7713, 0.7617], ["Mg", 0.9269, 0.6445, 0.4617], ["Mg", 0.6236, 0.1375, 0.8589], ["Mg", 0.4473, 0.1267, 0.5], ["O", 0.8467, 0.3886, 0.3848], ["O", 0.8763, 0.7186, 0.4051], ["Si", 0.0669, 0.842, 0.6433], ["O", 0.3239, 0.6841, 0.3278], ["O", 0.2922, 0.6077, 0.4608], ["O", 0.2418, 0.9401, 0.7679], ["O", 0.8231, 0.9276, 0.37], ["O", 0.6843, 0.2313, 0.3014], ["Mg", 0.4624, 0.555, 0.8045], ["Mg", 0.7132, 0.7441, 0.4265], ["Mg", 0.4916, 0.9519, 0.5667], ["Si", 0.212, 0.6996, 0.4522], ["Mg", 0.8674, 0.3188, 0.4506], ["O", 0.1106, 0.4378, 0.3688], ["Mg", 0.087, 0.9049, 0.5252], ["O", 0.1796, 0.2539, 0.6249], ["N", 0.0668, 0.2625, 0.8877], ["Mg", 0.149, 0.8232, 0.3093], ["O", 0.2594, 0.1818, 0.7978], ["Mg", 0.1961, 0.7302, 0.5659], ["Mg", 0.6482, 0.3475, 0.3631], ["O", 0.2807, 0.721, 0.7906], ["O", 0.5748, 0.9664, 0.7366], ["O", 0.4101, 0.3894, 0.8511], ["O", 0.2298, 0.7344, 0.8805], ["Si", 0.3417, 0.069, 0.6085], ["O", 0.3265, 0.1146, 0.4463], ["N", 0.608, 0.6083, 0.4861], ["O", 0.9155, 0.4782, 0.6779], ["O", 0.7528, 0.2072, 0.6669], ["O", 0.7702, 0.0707, 0.8772], ["Si", 0.3543, 0.346, 0.6248], ["O", 0.3807, 0.4867, 0.5962], ["N", 0.5807, 0.9119, 0.3325], ["Mg", 0.5966, 0.0089, 0.6651], ["Mg", 0.2498, 0.481, 0.3151], ["O", 0.3094, 0.0106, 0.5518], ["Si", 0.4297, 0.8251, 0.2972], ["Si", 0.6713, 0.0079, 0.4723], ["Mg", 0.1867, 0.4525, 0.5954], ["O", 0.0737, 0.0339, 0.7312], ["O", 0.1792, 0.5648, 0.7096], ["Mg", 0.445, 0.757, 0.391], ["Mg", 0.4758, 0.6997, 0.5031], ["Mg", 0.4748, 0.1249, 0.2962], ["Mg", 0.8644, 0.6609, 0.3345], ["O", 0.789, 0.3218, 0.7549], ["O", 0.4757, 0.9375, 0.8403], ["O", 0.1486, 0.7488, 0.4974], ["O", 0.2399, 0.2653, 0.3862], ["O", 0.5937, 0.8455, 0.4524], ["Mg", 0.1912, 0.3992, 0.429], ["O", 0.1637, 0.9728, 0.3565], ["Mg", 0.9915, 0.9235, 0.3937], ["O", 0.1994, 0.0041, 0.6414], ["O", 0.0015, 0.2896, 0.5817], ["Si", 0.4299, 0.2859, 0.8155], ["N", 0.6776, 0.7735, 0.5653], ["Si", 0.3433, 0.2573, 0.4244], ["O", 0.4317, 0.6747, 0.8594], ["O", 0.352, 0.9195, 0.2928], ["Mg", 0.6718, 0.1087, 0.3607], ["Mg", 0.3324, 0.9992, 0.3914], ["Si", 0.5799, 0.5866, 0.3199], ["O", 0.7259, 0.5438, 0.5624], ["O", 0.543, 0.7111, 0.764], ["N", 0.8134, 0.0339, 0.5107], ["O", 0.4202, 0.3992, 0.6784], ["O", 0.9753, 0.7966, 0.2839], ["O", 0.3887, 0.7447, 0.5616], ["Si", 0.4891, 0.3318, 0.7137], ["O", 0.8257, 0.45, 0.4903], ["O", 0.0935, 0.1363, 0.5354], ["N", 0.8217, 0.3147, 0.8548], ["Si", 0.7693, 0.9495, 0.568], ["O", 0.1073, 0.7471, 0.6816], ["O", 0.6725, 0.5083, 0.3272], ["Si", 0.0462, 0.1702, 0.5877], ["Si", 0.8973, 0.3582, 0.7994], ["O", 0.4568, 0.7914, 0.2414], ["O", 0.3728, 0.1633, 0.7186], ["O", 0.1343, 0.5823, 0.6167], ["O", 0.5524, 0.3379, 0.507], ["Si", 0.1928, 0.559, 0.7684], ["Si", 0.9145, 0.2271, 0.8642], ["Si", 0.3619, 0.7748, 0.8445], ["O", 0.3657, 0.2117, 0.2847], ["O", 0.0597, 0.7885, 0.5887], ["Mg", 0.0821, 0.7482, 0.7686], ["O", 0.0579, 0.5875, 0.4272], ["O", 0.4982, 0.1877, 0.8217], ["Si", 0.3446, 0.3392, 0.2631], ["O", 0.0211, 0.2695, 0.4657], ["O", 0.5109, 0.1442, 0.3678], ["N", 0.5708, 0.673, 0.3716], ["O", 0.256, 0.4665, 0.7869], ["Si", 0.6129, 0.8382, 0.7275], ["O", 0.9713, 0.256, 0.8037], ["O", 0.5623, 0.8052, 0.6702], ["O", 0.0237, 0.0182, 0.4552], ["O", 0.6968, 0.7454, 0.2929], ["O", 0.0321, 0.5217, 0.7869], ["Mg", 0.1827, 0.3002, 0.8289], ["O", 0.8871, 0.7645, 0.5084], ["O", 0.6773, 0.0102, 0.5947], ["Si", 0.7321, 0.6783, 0.5332], ["Si", 0.0104, 0.507, 0.3724], ["O", 0.3155, 0.8269, 0.4173], ["O", 0.5055, 0.3968, 0.7681], ["Si", 0.6799, 0.833, 0.3396], ["Si", 0.7127, 0.4063, 0.5345], ["Si", 0.0809, 0.5889, 0.6704], ["O", 0.3686, 0.3408, 0.2041], ["Si", 0.9199, 0.8808, 0.7248], ["Mg", 0.1948, 0.1487, 0.3258], ["Si", 0.7732, 0.3391, 0.6973], ["H", 0.5023, 0.7357, 0.2395], ["H", 0.4069, 0.4324, 0.1897], ["H", 0.9263, 0.829, 0.2639], ["H", 0.7573, 0.2776, 0.2778], ["H", 0.7764, 0.993, 0.8905], ["H", 0.0869, 0.2551, 0.9228], ["H", 0.3926, 0.6201, 0.8887], ["H", 0.2474, 0.7666, 0.9139]]}, "structure_after_r2scan": {"lattice_angstrom": [[10.97, 0.0, 0.0], [-5.485, 9.5, 0.0], [0.0, 0.0, 27.505]], "sites_fractional": [["W", 0.0862, 0.6107, 0.0475], ["S", 0.7531, 0.2774, 0.9902], ["S", 0.7535, 0.2782, 0.1043], ["W", 0.2535, 0.9454, 0.0476], ["S", 0.9204, 0.6114, 0.9901], ["S", 0.9196, 0.6109, 0.1045], ["W", 0.0866, 0.1111, 0.0471], ["S", 0.7537, 0.7781, 0.9903], ["S", 0.7531, 0.7772, 0.1044], ["W", 0.2526, 0.4441, 0.0471], ["S", 0.9183, 0.1099, 0.9908], ["S", 0.9201, 0.1112, 0.1044], ["W", 0.4205, 0.7782, 0.0476], ["S", 0.0863, 0.4447, 0.9901], ["S", 0.0867, 0.4442, 0.1045], ["W", 0.4202, 0.2782, 0.0472], ["S", 0.0869, 0.9443, 0.9902], ["S", 0.0866, 0.9449, 0.1045], ["W", 0.5869, 0.6109, 0.047], ["S", 0.2539, 0.2781, 0.9901], ["S", 0.2525, 0.2773, 0.104], ["W", 0.7526, 0.9439, 0.0476], ["S", 0.4196, 0.6113, 0.9902], ["S", 0.42, 0.6105, 0.1043], ["W", 0.5866, 0.111, 0.0475], ["S", 0.2535, 0.7783, 0.9911], ["S", 0.2534, 0.7781, 0.1046], ["W", 0.7534, 0.4448, 0.0471], ["S", 0.4203, 0.1113, 0.9903], ["S", 0.4203, 0.1121, 0.1045], ["W", 0.9202, 0.7778, 0.0473], ["S", 0.5869, 0.4444, 0.9899], ["S", 0.587, 0.4447, 0.1042], ["W", 0.9202, 0.2781, 0.0473], ["S", 0.5864, 0.9442, 0.9903], ["S", 0.5866, 0.9446, 0.1048], ["O", 0.4643, 0.0284, 0.6325], ["N", 0.4554, 0.5072, 0.2892], ["O", 0.203, 0.2966, 0.2833], ["O", 0.8018, 0.9257, 0.7304], ["O", 0.7432, 0.1294, 0.4327], ["O", 0.941, 0.8557, 0.668], ["O", 0.0409, 0.6229, 0.3343], ["O", 0.9269, 0.0505, 0.6056], ["Si", 0.2394, 0.0882, 0.7484], ["O", 0.723, 0.2915, 0.568], ["O", 0.5329, 0.3762, 0.4204], ["Mg", 0.4552, 0.0128, 0.7731], ["O", 0.354, 0.3622, 0.4723], ["O", 0.5624, 0.0246, 0.505], ["Mg", 0.5255, 0.699, 0.6153], ["O", 0.6496, 0.3654, 0.69], ["Si", 0.5299, 0.4415, 0.4756], ["O", 0.4182, 0.2462, 0.605], ["Mg", 0.8326, 0.2316, 0.6002], ["Si", 0.9988, 0.1222, 0.4894], ["O", 0.9384, 0.7884, 0.7615], ["Mg", 0.9415, 0.6495, 0.462], ["Mg", 0.6364, 0.1461, 0.8535], ["Mg", 0.461, 0.1277, 0.5032], ["O", 0.8633, 0.3885, 0.3852], ["O", 0.8952, 0.7257, 0.4052], ["Si", 0.0726, 0.8555, 0.6429], ["O", 0.343, 0.6921, 0.3279], ["O", 0.2957, 0.604, 0.468], ["O", 0.255, 0.9551, 0.7635], ["O", 0.8424, 0.9375, 0.3732], ["O", 0.6994, 0.2371, 0.3028], ["Mg", 0.4722, 0.5676, 0.8058], ["Mg", 0.7306, 0.7471, 0.4297], ["Mg", 0.5, 0.9521, 0.5702], ["Si", 0.2225, 0.6994, 0.4543], ["Mg", 0.8804, 0.3234, 0.4521], ["O", 0.1315, 0.4444, 0.3699], ["Mg", 0.0828, 0.9224, 0.5217], ["O", 0.1947, 0.2485, 0.6297], ["N", 0.0689, 0.2456, 0.884], ["Mg", 0.1705, 0.8244, 0.3099], ["O", 0.2759, 0.1959, 0.7953], ["Mg", 0.2069, 0.7651, 0.5656], ["Mg", 0.6643, 0.3516, 0.3644], ["O", 0.2923, 0.7332, 0.7865], ["O", 0.5896, 0.981, 0.7377], ["O", 0.4257, 0.4011, 0.8492], ["O", 0.2236, 0.7484, 0.8734], ["Si", 0.3586, 0.0768, 0.6122], ["O", 0.3399, 0.1146, 0.4493], ["N", 0.6143, 0.609, 0.4896], ["O", 0.9269, 0.4858, 0.6753], ["O", 0.7738, 0.2157, 0.6676], ["O", 0.7731, 0.0665, 0.8669], ["Si", 0.3641, 0.3531, 0.6236], ["O", 0.3885, 0.4893, 0.5925], ["N", 0.6006, 0.9181, 0.3334], ["Mg", 0.6173, 0.0195, 0.666], ["Mg", 0.2699, 0.4891, 0.3156], ["O", 0.3285, 0.0057, 0.5565], ["Si", 0.4519, 0.8317, 0.2971], ["Si", 0.6838, 0.0114, 0.4747], ["Mg", 0.2251, 0.513, 0.5771], ["O", 0.0855, 0.0519, 0.7308], ["O", 0.1907, 0.578, 0.7062], ["Mg", 0.4648, 0.766, 0.391], ["Mg", 0.4873, 0.7033, 0.5044], ["Mg", 0.4914, 0.1297, 0.2971], ["Mg", 0.8838, 0.6695, 0.3338], ["O", 0.8017, 0.3352, 0.7544], ["O", 0.4788, 0.9477, 0.8388], ["O", 0.1564, 0.755, 0.4967], ["O", 0.2556, 0.2647, 0.3877], ["O", 0.6078, 0.8491, 0.4546], ["Mg", 0.2062, 0.4006, 0.4302], ["O", 0.1809, 0.9758, 0.3571], ["Mg", 0.0099, 0.931, 0.3958], ["O", 0.2152, 0.0099, 0.6444], ["O", 0.0401, 0.3212, 0.5809], ["Si", 0.4461, 0.3001, 0.8124], ["N", 0.6973, 0.7828, 0.5689], ["Si", 0.358, 0.2578, 0.4268], ["O", 0.4274, 0.6836, 0.8603], ["O", 0.3736, 0.9249, 0.291], ["Mg", 0.6892, 0.1151, 0.3621], ["Mg", 0.3467, 0.0002, 0.3941], ["Si", 0.6002, 0.5933, 0.3221], ["O", 0.7428, 0.5504, 0.5641], ["O", 0.5606, 0.7314, 0.7695], ["N", 0.8275, 0.0412, 0.5129], ["O", 0.4455, 0.4223, 0.6746], ["O", 0.9992, 0.7952, 0.2808], ["O", 0.3911, 0.7381, 0.5638], ["Si", 0.5057, 0.3484, 0.7108], ["O", 0.8363, 0.4552, 0.4903], ["O", 0.1058, 0.1419, 0.538], ["N", 0.8375, 0.3191, 0.8535], ["Si", 0.784, 0.9598, 0.5707], ["O", 0.1076, 0.7538, 0.6803], ["O", 0.6915, 0.5141, 0.3297], ["Si", 0.0699, 0.1928, 0.5899], ["Si", 0.9117, 0.3697, 0.7982], ["O", 0.4816, 0.7939, 0.2422], ["O", 0.3834, 0.1823, 0.715], ["O", 0.1425, 0.605, 0.6125], ["O", 0.5652, 0.3399, 0.5108], ["Si", 0.2049, 0.57, 0.765], ["Si", 0.9223, 0.2226, 0.8588], ["Si", 0.3634, 0.7857, 0.8418], ["O", 0.3845, 0.2187, 0.284], ["O", 0.0604, 0.8111, 0.5869], ["Mg", 0.0954, 0.7624, 0.764], ["O", 0.0704, 0.5873, 0.4284], ["O", 0.5144, 0.2014, 0.8174], ["Si", 0.3644, 0.348, 0.2636], ["O", 0.0346, 0.2732, 0.4664], ["O", 0.5234, 0.1469, 0.3692], ["N", 0.5898, 0.68, 0.3736], ["O", 0.2687, 0.4783, 0.7845], ["Si", 0.6269, 0.8522, 0.7304], ["O", 0.9862, 0.2671, 0.7998], ["O", 0.5752, 0.8114, 0.6735], ["O", 0.04, 0.0218, 0.4595], ["O", 0.7226, 0.7531, 0.2966], ["O", 0.0455, 0.5318, 0.785], ["Mg", 0.1933, 0.3079, 0.8258], ["O", 0.8905, 0.7669, 0.5057], ["O", 0.686, 0.0144, 0.5963], ["Si", 0.7428, 0.6824, 0.5351], ["Si", 0.0266, 0.5087, 0.3732], ["O", 0.3295, 0.8243, 0.4189], ["O", 0.5209, 0.4124, 0.7654], ["Si", 0.7009, 0.8405, 0.3422], ["Si", 0.7286, 0.4122, 0.5363], ["Si", 0.0904, 0.5997, 0.6669], ["O", 0.3848, 0.3548, 0.2039], ["Si", 0.9328, 0.8985, 0.7253], ["Mg", 0.2142, 0.1541, 0.3258], ["Si", 0.7878, 0.3477, 0.6963], ["H", 0.5218, 0.733, 0.2427], ["H", 0.4331, 0.4507, 0.1928], ["H", 0.9575, 0.8387, 0.2624], ["H", 0.7727, 0.2837, 0.2792], ["H", 0.7707, 0.9777, 0.8677], ["H", 0.0771, 0.2159, 0.9179], ["H", 0.3898, 0.6355, 0.8909], ["H", 0.2303, 0.7736, 0.9073]]}, "definitions": "The barrier for holes is the channel's valence edge less the insulator's, and that for electrons is the insulator's conduction edge less the channel's. By our own rule, the glass's valence edge passes over one filled level for every 20 anions, which in oxides usually puts it 0.2 to 0.7 eV under the highest, and with nitrogen can put it further. Its conduction edge passes over up to as many empty levels that are spread over fewer than ten atoms.", "run_times": ["r²SCAN and HSE06 on the channel in our DFT code, 2 runs (3 to 12 atoms): 22 to 28 s each on 16 vCPUs (AMD EPYC, Intel Xeon).", "melt, quench and vibrations of the glass with PET-MAD, 6 runs (126 atoms): 2,773 to 2,915 s each on 4 vCPUs (AMD EPYC).", "r²SCAN relaxation of the glass in our DFT code, 6 runs (126 atoms): 111 to 414 s each on 16 vCPUs (AMD EPYC).", "levels of the glass in our DFT code, once with HSE06 and twice with dielectric-dependent PBE0, 6 runs (126 atoms): 285 to 457 s each on 16 vCPUs (AMD EPYC).", "melt and quench of the film with PET-MAD, 16 runs (148 atoms): 2,473 to 2,885 s each on 4 vCPUs (AMD EPYC).", "relaxation of the sheet on the film with PET-MAD and D3, 16 runs (184 atoms): 605 to 832 s each on 4 vCPUs (AMD EPYC).", "r²SCAN+rVV10 relaxation of the stack in our DFT code, 16 runs (184 atoms): 73 to 186 s each on 16 vCPUs (AMD EPYC, Intel Xeon)."]}